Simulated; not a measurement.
{"formula": "Ti2TaZn6", "space_group": "P6/mmm", "property": "magnetic ordering temperature, exchange couplings and magnons", "method": {"name": "r²SCAN linear response, with a classical Monte Carlo", "program": "The DFT code and UppASD 6.0.2"}, "notes": ["The spins are turned slightly, with all the electrons free to relax, and the energy is mapped on E = −Σ J e·e over pairs of unit vectors, so a positive J favours parallel spins.", "The model leaves out anisotropy, which can hold a collinear order against a small gain.", "The Curie–Weiss temperature is much rougher than an ordering temperature, and can have the wrong sign where couplings compete.", "A coupling's neighbours are the number of such pairs that an atom of its first site has, on average.", "The values leave out spin–orbit coupling."], "caution": "Some of these results are doubtful; see the notes after them.", "values": {"neel_temperature_K": null, "mean_field_temperature_K": null, "curie_weiss_temperature_K": 77, "model_keeps_the_order": false, "magnon_bandwidth_meV": null, "mean_spins_with_what_they_induce_μB": {"Ti": 0.52}, "chief_couplings": [{"pair": "Ti–Ti", "distance_Å": 2.92, "neighbours": 2, "spins": "parallel", "J_meV": 4.51}, {"pair": "Ti–Ti", "distance_Å": 4.21, "neighbours": 3, "spins": "67% opposed", "J_meV": -2.26}, {"pair": "Ti–Ti", "distance_Å": 5.13, "neighbours": 4, "spins": "opposed", "J_meV": 0.28}, {"pair": "Ti–Ti", "distance_Å": 5.13, "neighbours": 2, "spins": "parallel", "J_meV": 0.06}, {"pair": "Ti–Ti", "distance_Å": 5.84, "neighbours": 2, "spins": "parallel", "J_meV": 2.59}, {"pair": "Ti–Ti", "distance_Å": 7.86, "neighbours": 8, "spins": "opposed", "J_meV": 0.46}, {"pair": "Ti–Ti", "distance_Å": 7.86, "neighbours": 4, "spins": "parallel", "J_meV": 0.28}, {"pair": "Ti–Ti", "distance_Å": 8.43, "neighbours": 3, "spins": "parallel", "J_meV": 1.08}, {"pair": "Ti–Ti", "distance_Å": 8.76, "neighbours": 2, "spins": "parallel", "J_meV": 1.33}]}, "structure": {"cell": {"a": 7.299, "c": 2.919}, "sites": [["Ti", "2c", "1/3", "2/3", 0], ["Ta", "1a", 0, 0, 0], ["Zn", "6k", 0.3339, 0, 0.5]], "relaxed_in": "r²SCAN", "starting_structure": "a calculated one from the Alexandria database"}, "ground_state": {"method": "r²SCAN", "program": "dft", "energy_above_hull_meV_per_atom": 87, "magnetic_order": "antiferromagnetic", "kind_of_order_is_decided_in_this_method": false}, "notes_on_the_results": {"notes": ["In this calculation it is a metal.", "All of one atom's couplings add up to: Ti +22.5 meV. In such a sum each counts as positive where it favours this order. The model fades them out between 12 and 24 Å, and each sum is of the faded ones, though the chief couplings are given whole. Couplings that aren't listed change these sums markedly. Pairs that the crystal's symmetry relates have different couplings in this order, which no Heisenberg model on a rigid lattice would give. The couplings are therefore averaged, and then add up to: Ti +24.8 meV. In the model, parallel spins lie 2.4 meV per spin above this order, with the structure held.", "In the model this order is stable against every small turn, so no spiral, canting or other order lies lower. That is for the averaged couplings. With those that were calculated, a small turn lowers this order's energy markedly, so a canted state or another order may lie lower.", "In a classical Monte Carlo (UppASD) it orders at 70 K, against 96 K in mean field. Moments this small change their size as they turn, which the model leaves out, so the temperatures may be wrong by a factor of two or more.", "Magnons, by UppASD's linear spin-wave theory without anisotropy: their band is 140 meV wide, and long waves travel at 21 km/s in the fastest direction. The long waves' speed in the slowest direction couldn't be settled. But the long waves depend too much on distant couplings for that to be given as a value. The higher magnons would be broadened by the electrons' spin flips. The model holds these small moments at a fixed size, so its magnons may be far off.", "Since the couplings that were calculated leave this order far from stable, neither its ordering temperatures nor its magnons count as values.", "The response is on a k-mesh of 320 points, with a smearing of 0.1 eV.", "A metal's distant couplings converge slowly. In our test on 142 metals of up to 16 atoms, by the force theorem, a k-mesh 1.5 times as fine, with the couplings faded out by 36 Å, changed the mean-field temperature by a median 1%. It changed those stiffnesses and magnon speeds that we would give as values by a median 3%, and one in ten by over 14%, and it reversed the order's stability against small turns in 9 of the metals.", "The remaining notes are on the crystal's structure and ground state.", "The magnetic order is undecided, since the lowest states are too close to rank with confidence. DFT often gives a metal weak moments that the real one lacks, so this one's may not be real."]}, "run_times": {"this_property": ["r²SCAN single point (18 atoms, 60 k-points, spin-polarised, light settings): 19 s on 4 vCPUs (Intel Xeon).", "r²SCAN single point with exchange couplings (18 atoms, 320 k-points, spin-polarised): 54 min on 16 vCPUs (Intel Xeon).", "UppASD, classical Heisenberg Monte Carlo temperature scan with the model's ground state and spin waves (4 spins and 1,712 couplings per cell, supercells of some thousands of spins): 6.9 min on 2 vCPUs (AMD EPYC).", "Together these used 15 vCPU-hours."]}}